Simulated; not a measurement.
{"formula": "RuGa2", "space_group": "Fddd", "property": "relaxed structure and ground state", "method": {"name": "BLYP", "program": "dft", "in_general": "The crystal is relaxed with density functional theory in a plane-wave PAW code, using BLYP, a GGA functional, with spin. DFT starts from a learned potential's guess (PET-MAD or PET-OMat) where that lies near the starting structure, and from the starting structure too where the guess goes far. A few collinear magnetic orders are tried wherever a moment survives, and the relaxation keeps the starting symmetry unless such an order lowers it. All this is at 0 K, for perfectly ordered crystals, without zero-point energy, spin–orbit coupling, a Hubbard U or long-range dispersion forces."}, "values": {"volume_Å3_per_atom": 15.35, "density_g_per_cm3": 8.67, "formation_energy_eV_per_atom": -0.222, "band_gap_eV": 0.05, "least_direct_gap_eV": 0.58, "magnetic_order": "none"}, "structure": {"origin_choice": 2, "cell": {"a": 4.895, "b": 8.538, "c": 8.813}, "sites": [["Ru", "8a", 0.125, 0.125, 0.125], ["Ga", "16f", 0.125, 0.4534, 0.125]], "relaxed_in": "BLYP", "starting_structure": "a calculated one from the Materials Project", "before_relaxation": {"space_group": "Fddd", "origin_choice": 2, "cell": {"a": 4.727, "b": 8.189, "c": 8.69}, "sites": [["Ru", "8a", 0.125, 0.125, 0.125], ["Ga", "16f", 0.125, 0.4559, 0.125]]}}, "notes_on_the_results": {"notes": ["Relaxed RuGa₂: space group Fddd, 6 atoms in the primitive cell, 15.35 Å³ per atom, 8.67 g/cm³", "Neighbours: Ru has 10 Ga (4 at 2.61, 2 at 2.80 and 4 at 2.85 Å). Ga has 5 Ru (2 at 2.61, 1 at 2.80 and 2 at 2.85 Å) and 5 Ga (2 at 2.64, 2 at 2.79 and 1 at 2.93 Å). The shortest Ru–Ru distance is 3.30 Å.", "Formation energy: −0.222 eV per atom, from hcp Ru (space group P6_3/mmc) and α-Ga (space group Cmce).", "Magnetism: no moments. No lower state came from starting with parallel spins.", "Band gap (BLYP): 0.05 eV, indirect, from Γ to a point near k = (0.71, 0, 0). The least direct gap is 0.58 eV, at a point near k = (0, 0, 0.56). Here k is in the reciprocal axes of the conventional cell."]}, "run_times": {"this_calculation": ["BLYP single point, 5 runs (6 atoms): from 4 s (7×7×7 k-mesh, light settings) to 25 s (10×10×10 k-mesh) on 4 vCPUs, summing to 57 s.", "BLYP relaxation, 2 runs (6 atoms): 7 s (8×8×8 k-mesh, 2 steps) and 8 s (6×6×6 k-mesh, 7 steps) on 4 vCPUs (AMD EPYC).", "BLYP single point with band energies, 2 runs (6 atoms, 8×8×8 k-mesh): 5 s (bands at 24 k-points) and 10 s (bands at 429 k-points) on 4 vCPUs (AMD EPYC).", "Together these used 5.8 vCPU-minutes."]}}